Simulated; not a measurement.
{"material": "amorphous Ga₂₈Se₇₂", "nominal_atomic_percent": {"Ga": 28.0, "Se": 72.0}, "how_its_cells_were_made": "A learned potential (a NEP) cooled 6 melts of about 100 atoms (starting temperature 1200 K) at 0.7 K/ps, under 0.3 GPa, and another, PET-MAD, annealed them. VASP, in r²SCAN+rVV10 without spin, then relaxed each glass's atoms and volume at 0 K. The melts were cooled under a load, which was chosen to bring six trial glasses near their measured densities. So fast a quench leaves more disorder than a real glass has, and the composition may really crystallise or unmix.", "cell": "Number 1 of 6. One cell's values scatter about the glass's.", "atoms_in_the_cell": {"Ga": 28, "Se": 72}, "structure": {"method": "A learned potential's quench, last relaxed in r²SCAN+rVV10 by our DFT code.", "cubic_cell_side_angstrom": 14.071, "positions_angstrom": {"Ga": [[13.32, 1.33, 11.4], [9.95, 2.56, 11.42], [7.03, 8.98, 11.1], [4.25, 9.89, 13.52], [3.23, 7.81, 3.71], [7.63, 5.49, 9.68], [2.72, 0.88, 11.6], [10.52, 2.55, 5.86], [9.82, 6.39, 5.12], [13.12, 4.72, 4.53], [4.58, 5.98, 12.49], [12.12, 5.93, 12.51], [9.63, 8.43, 8.72], [5.68, 11.43, 10.04], [12.5, 3.27, 0.31], [0.45, 10.0, 13.6], [1.4, 9.09, 6.13], [1.57, 3.25, 8.66], [12.73, 10.96, 7.79], [8.14, 2.0, 8.5], [4.65, 3.79, 9.02], [6.87, 6.61, 3.32], [6.85, 4.56, 6.12], [12.42, 7.76, 6.25], [0.74, 13.14, 8.35], [1.46, 4.31, 12.31], [12.3, 11.71, 0.7], [12.46, 8.67, 10.97]], "Se": [[1.08, 10.67, 8.1], [2.74, 2.55, 13.27], [2.32, 8.69, 0.51], [11.09, 10.16, 9.55], [3.68, 8.49, 5.89], [8.94, 4.15, 4.86], [9.41, 0.79, 6.9], [5.21, 8.03, 2.22], [2.41, 6.46, 11.79], [12.49, 6.42, 10.26], [1.16, 13.34, 4.87], [2.94, 5.11, 8.11], [11.55, 1.47, 3.8], [11.7, 3.55, 2.7], [5.62, 9.12, 9.09], [7.9, 1.59, 12.28], [6.71, 6.34, 7.68], [8.8, 7.36, 10.78], [4.94, 11.66, 6.52], [7.28, 4.75, 0.08], [10.75, 12.49, 13.13], [7.26, 0.6, 10.26], [5.73, 10.25, 2.88], [0.4, 2.15, 6.84], [1.74, 0.84, 3.26], [7.54, 9.24, 7.48], [8.46, 6.15, 1.58], [12.36, 3.88, 6.67], [5.01, 5.0, 0.6], [7.66, 11.23, 11.3], [9.75, 0.25, 2.37], [3.49, 13.84, 2.13], [12.54, 13.3, 7.77], [5.38, 5.11, 4.35], [11.19, 8.23, 13.12], [5.36, 11.45, 0.86], [11.97, 6.79, 4.01], [9.94, 10.6, 3.35], [0.26, 9.85, 4.07], [6.08, 2.65, 7.34], [0.83, 13.59, 10.83], [1.41, 4.55, 4.44], [6.41, 2.11, 3.17], [3.62, 11.3, 11.57], [0.53, 12.18, 0.43], [4.92, 13.01, 8.45], [1.8, 6.16, 2.75], [13.89, 5.23, 14.03], [8.23, 1.9, 1.65], [9.41, 3.88, 9.37], [2.2, 0.3, 6.79], [8.98, 10.28, 1.24], [3.36, 1.74, 9.42], [11.25, 0.91, 10.38], [0.35, 7.26, 7.27], [4.42, 13.38, 12.4], [7.03, 12.18, 5.59], [8.3, 8.11, 4.53], [2.33, 9.93, 2.67], [11.66, 12.18, 2.97], [13.26, 1.17, 13.82], [8.38, 11.47, 7.4], [14.06, 3.52, 10.54], [5.35, 0.05, 3.55], [8.83, 12.49, 0.4], [5.81, 8.1, 12.95], [5.91, 4.43, 11.04], [10.57, 6.65, 7.43], [10.51, 4.18, 13.19], [12.56, 9.12, 0.77], [0.42, 9.76, 11.3], [12.0, 10.03, 5.73]]}}, "density": {"method": "The volume that VASP's r²SCAN+rVV10 gave after the learned potential's quench.", "known_error": "It was about 4% under the measured density in 32 chalcogenide glasses and films.", "g_per_cm3": 4.55}, "thermal_conductivity": {"method": "Calculated by the harmonic theory of Allen and Feldman, in r²SCAN+rVV10 without spin, by our plane-wave PAW DFT code. That relaxed the cell's atoms again at its volume, to 0.003 eV/Å, and found its force constants by perturbation theory, at 420 eV and Γ. They were interpolated to 4×4×4 wavevectors. The long-ranged forces of the Born charges are left out in this cell, where the filled and empty levels at that k-point, which may be a defect's, lie within 0.5 eV, and the levels there are smeared by 0.05 eV. A mode's diffusivity sums its couplings to the others by the heat flux, and we gave that sum's delta function a Gaussian's standard deviation of 0.42 meV, which is four spacings of the lower half of the modes. The modes have Bose–Einstein statistics, and the structure is frozen at every temperature. Anharmonicity, the long free paths of sound waves, any electrons' heat and a film's interfaces are left out.", "known_error": "It usually reads low, and it failed its check on changes. For about 35 chalcogenide glasses and films at room temperature, it gave a median of about 0.75 of the measured value, and 0.6 to 1.15 for eight in ten. Most bulk selenides read about 0.7, as did Ge₂Sb₂Te₅, the best-measured film, while one laboratory's films and two Te-rich glasses mostly read high. It followed the changes among bulk Ge–Ga–Se glasses, but among like tellurides it did worse than assuming none. Other temperatures are unchecked, and many such glasses soften or crystallise below 600 K.", "at_300_k_w_per_m_k": 0.178, "along_x_y_and_z_at_300_k_w_per_m_k": [0.195, 0.168, 0.172], "by_temperature_w_per_m_k": {"100 K": 0.158, "150 K": 0.169, "200 K": 0.174, "250 K": 0.177, "300 K": 0.178, "400 K": 0.18, "500 K": 0.18, "600 K": 0.181}}, "run_times": ["r²SCAN+rVV10 relaxation, perturbation theory and Allen–Feldman sums in our DFT code (100 atoms): 3,828 s on 16 vCPUs (AMD EPYC)."]}